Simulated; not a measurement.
{"formula": "C9H9NO5S", "space_group": "P-1", "property": "band gap", "method": {"name": "HSE06, without phonons or spin–orbit coupling, but for the values that name the coupling", "program": "dft", "known_error": ""}, "notes": ["Coordinates of k are in the reciprocal axes of the conventional cell."], "structure": {"cell": {"a": 7.374, "b": 8.368, "c": 8.37, "alpha": 113.36, "beta": 96.08, "gamma": 97.83}, "sites": [["C", "2i", 0.0634, 0.1808, 0.2728], ["C", "2i", 0.1419, 0.145, 0.411], ["C", "2i", 0.201, 0.4851, 0.4249], ["C", "2i", 0.2281, 0.657, 0.43], ["C", "2i", 0.2509, 0.2814, 0.5582], ["C", "2i", 0.2847, 0.4558, 0.569], ["C", "2i", 0.3397, 0.7955, 0.5735], ["C", "2i", 0.3987, 0.6008, 0.7145], ["C", "2i", 0.4256, 0.767, 0.7157], ["H", "2i", 0.0278, 0.9201, 0.8439], ["H", "2i", 0.0311, 0.363, 0.1771], ["H", "2i", 0.1139, 0.0098, 0.3982], ["H", "2i", 0.2227, 0.2541, 0.9434], ["H", "2i", 0.3134, 0.2574, 0.6677], ["H", "2i", 0.3802, 0.1569, 0.88], ["H", "2i", 0.3617, 0.9269, 0.5757], ["H", "2i", 0.4647, 0.5771, 0.8229], ["H", "2i", 0.5154, 0.8777, 0.826], ["O", "2i", 0.1063, 0.7404, 0.0369], ["O", "2i", 0.1314, 0.6829, 0.2952], ["O", "2i", 0.2578, 0.1395, 0.9101], ["O", "2i", 0.2804, 0.5137, 0.0463], ["O", "2i", 0.4095, 0.8266, 0.2254], ["N", "2i", 0.0934, 0.3449, 0.2833], ["S", "2i", 0.2439, 0.6903, 0.1347]], "relaxed_in": "r²SCAN+rVV10", "starting_structure": "a measured one from the Crystallography Open Database"}, "values": {"band_gap_eV": 3.49, "gap_type": "direct", "valence_top_at": "zone-boundary point k = (0.5, −0.5, 0)", "conduction_bottom_at": "zone-boundary point k = (0.5, −0.5, 0)", "least_direct_gap_eV": 3.49, "band_gap_with_spin_orbit_eV": 3.49}, "ground_state": {"method": "r²SCAN+rVV10", "program": "dft", "energy_above_hull_meV_per_atom": 201, "band_gap_eV": 2.76, "magnetic_order": "none"}, "notes_on_the_results": {"notes": ["The valence bands are as high at the zone-boundary point k = (0.5, 0, 0), to within 0.01 eV.", "Spin–orbit coupling doesn't change the gap in r²SCAN on this structure, and so is taken not to change HSE06's.", "The remaining notes are on the crystal's structure and ground state.", "Its volume ends 6% smaller than in the measured structure from which it began. The calculation leaves out thermal and zero-point expansion."]}, "run_times": {"this_property": ["HSE06 single point with band energies (50 atoms, 3×3×3 k-mesh, bands at 7 k-points): 25 s on 32 vCPUs (AMD EPYC).", "r²SCAN single point, 2 runs (50 atoms): 6 s (3×3×3 k-mesh) and 18 s (96 k-points) on 16 vCPUs (AMD EPYC).", "r²SCAN single point with band energies, 2 runs (50 atoms, 3×3×3 k-mesh): 13 s (bands at 45 k-points) and 15 s (bands at 93 k-points) on 16 vCPUs (AMD EPYC).", "r²SCAN+SOC single point with band energies (50 atoms, 3×3×3 k-mesh, with a search for the band edges over many further k-points): 24 s on 16 vCPUs (AMD EPYC).", "Together these used 34 vCPU-minutes.", "Of these, the runs added for a study of the band edges with spin–orbit coupling (methods run: r²SCAN, r²SCAN+SOC) used 20 vCPU-minutes.", "A calculation may also rest on runs that weren't added for it."]}}